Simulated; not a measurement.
{"formula": "V2Ni2Pd", "space_group": "P4/mbm", "property": "magnetic ground state among collinear orders", "method": {"name": "r²SCAN", "program": "dft", "known_error": "On metals of V to Ni other than oxides and halides in our tests, it told rightly whether a magnet has a net moment or is an antiferromagnet in 82 of 96, made strong magnets' net moments 14% too large on average, and gave moments to 13 of 22 that have no magnetic order. Its competing phases and elements may have used any of our builds. Put on one zero, their energies agreed within 0.13 meV per atom in nine of ten, but about one magnetic run in fifty ended in another state."}, "notes": ["The moments are spins alone, and a site's is that within a sphere whose radius is about 0.4 of its atom's shortest bond.", "Plain r²SCAN's moments in the antiferromagnetic metals that we tested were about right where the measured ones are large, but 1 to 2 μB too high where those are about 2 μB or less. Plain r²SCAN also gives moments, small or large, to many metals that have no magnetic order."], "caution": "Some of these results are doubtful; see the notes after them.", "structure": {"cell": {"a": 6.816, "c": 2.702}, "sites": [["V", "4g", 0.1708, 0.6708, 0], ["Ni", "4h", 0.3742, 0.8742, 0.5], ["Pd", "2b", 0, 0, 0.5]], "relaxed_in": "r²SCAN", "starting_structure": "a calculated one from the Alexandria database"}, "values": {"magnetic_order": "antiferromagnetic", "kind_of_order_is_decided_in_this_method": false, "net_moment_μB_per_formula_unit": 0.0, "site_moments_μB": {"V": [0.84, -0.84], "Ni": [0.18, -0.18, 0.0], "Pd": [0.11, -0.11, 0.0]}, "list_of_orders": [{"order": "parallel spins", "energy_meV_per_magnetic_atom": 0}, {"order": "the ground state's order (spins opposed in half of the V–V pairs at 2.71 Å, none at 3.27 Å, none at 3.57 Å and none at 5.05 Å)", "energy_meV_per_magnetic_atom": 2.9}, {"order": "spins opposed in none of the V–V pairs at 2.71 Å, all at 3.27 Å, half at 3.57 Å and none at 5.05 Å", "energy_meV_per_magnetic_atom": 14.6}, {"order": "spins opposed in none of the V–V pairs at 2.71 Å, none at 3.27 Å, all at 3.57 Å and none at 5.05 Å", "energy_meV_per_magnetic_atom": 26}, {"order": "spins opposed in all of the V–V pairs at 2.71 Å, none at 3.27 Å, all at 3.57 Å and none at 5.05 Å (0.7 μB on V)", "energy_meV_per_magnetic_atom": 79}]}, "ground_state": {"method": "r²SCAN", "program": "dft", "energy_above_hull_meV_per_atom": 83}, "notes_on_the_results": {"notes": ["By their coarse meshes of k-points, the list's energies can be several meV off.", "The magnetic order is undecided, since the lowest states are too close to rank with confidence. One of them has a net moment of 2.1 μB per formula unit, and the values are for another. Spins are opposed in half of the V–V pairs at 2.70 Å and in none at 3.29 Å. The spins form (001) layers 2.7 Å apart, two up and two down.", "This is the lowest state found from 12 collinear starts. The list's distances and energies, per V, are from rougher runs with fewer k-points, on the structure relaxed from parallel spins. With the two compared states relaxed and with the full k-points, this state lies 3.8 meV per V below parallel spins. The list leaves out further states, from +31 up.", "By our own fit to the orders' energies, the couplings compete. So a non-collinear order, which this search leaves out, may be lower.", "In its magnetic order, a distortion shifts atoms by up to 0.02 Å, which is averaged out in the structure that is given."]}}